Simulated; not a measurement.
{"formula": "HgZnTe2", "space_group": "I-42d", "property": "large polarons", "method": {"name": "r²SCAN+rVV10, by Fröhlich's model and Feynman's solution of it, from the band masses, the Born charges and the vibrations at Γ, with the response to a field in r²SCAN", "program": "dft", "known_error": "In our tests on six simple semiconductors and halides, the electrons' coupling lay within 20% of the value that follows from measurements in five (listed by Devreese, arXiv:cond-mat/0004497) and was half of it in CuCl (whose measured phonon we took from memory), and holes, edges of d or f bands and compounds of Pb, Bi or Po weren't tested."}, "notes": ["Spin–orbit coupling is left out. Where the edge is made of the p, d or f levels of Hg or Te, it can change a mass severalfold, and the other values change with the mass.", "Masses are in electron masses, at the polar phonons' energy from each band edge, and α is the Fröhlich coupling. The model leaves out short-range forces, which can trap a carrier whatever its α.", "The remaining notes are on the crystal's structure and ground state.", "The ground state's two gaps alone don't show whether spin–orbit coupling has inverted the bands.", "Without spin–orbit coupling, a narrow gap in r²SCAN+rVV10 of a compound of Sb, Te, Hg or Tl can be too wide as well as too narrow.", "With spin–orbit coupling a gap in r²SCAN+rVV10 is usually too narrow, unless the bands are inverted, so it needn't be nearer the real one than the gap without."], "caution": "Some of these results are doubtful; see the notes after them.", "values": {"electron_frohlich_coupling": null, "electron_polaron_binding_meV": null, "electron_polaron_mass_m_e": null, "hole_frohlich_coupling": null, "hole_polaron_binding_meV": null, "hole_polaron_mass_m_e": null, "mean_longitudinal_polar_phonon_meV": null}, "structure": {"cell": {"a": 6.312, "c": 12.513}, "sites": [["Hg", "4a", 0, 0, 0], ["Zn", "4b", 0, 0, 0.5], ["Te", "8d", 0.2757, 0.25, 0.125]], "relaxed_in": "r²SCAN+rVV10", "starting_structure": "a calculated one from the Open Quantum Materials Database"}, "ground_state": {"method": "r²SCAN+rVV10", "program": "dft", "energy_above_hull_meV_per_atom": 3, "magnetic_order": "none"}, "notes_on_the_results": {"notes": ["A polar vibration is so soft that the coupling depends on small errors in the forces. The lowest polar one lies at 25 cm⁻¹, and its kinetic energy is 69% Hg and 26% Te. Adding (2.5 meV)² to the square of each vibration's energy changes the coupling by more than our limit of 8%.", "ε∞ is 10.34 and ε₀ is 15.7, and 1/ε∞ − 1/ε₀, as a mean over directions, is 0.0329. The longitudinal polar modes that screen most lie between 5 and 24 meV. One mean stands for them only roughly. Of all this, only ε∞ counts as a value.", "Electrons, at Γ: the conductivity mass is 0.048, and α uses ⟨√m⟩² = 0.048. Summed over the polar modes, α is 0.23, and with a mean phonon of 15 meV the length √(ħ/2mω) is 73.4 Å. The polaron is bound by 3.4 meV, and its mass is 0.050. None of these numbers for the electrons counts as a value, since they rest on that soft vibration.", "Holes, at Γ: the conductivity mass is 0.29, and α uses ⟨√m⟩² = 0.33, over 3 bands. Summed over the polar modes, α is 0.59, and with a mean phonon of 15 meV the length √(ħ/2mω) is 28.0 Å. The polaron is bound by 8.8 meV, and its mass is 0.34. With the band's anisotropy, the coupling is taken to add to the polaron's mass as α = 0.95 would in a round band. By direction and band, the masses run from about 0.044 to 1.2 or more, so one mass stands for them only roughly. None of these numbers for the holes counts as a value, since they rest on that soft vibration.", "With so narrow a calculated gap, ε∞ and a light band's mass can be far off, and the polarons' values with them."]}, "run_times": {"this_property": ["r²SCAN+rVV10 finite-difference Γ-point phonons with their ground state (8 atoms, 147 k-points): 53 s on 16 vCPUs (AMD EPYC).", "r²SCAN DFPT permittivity and Born charges with their ground state (8 atoms, 147 k-points, 147-point k-mesh for the density and further k-points of its own for the field's response): 79 s on 16 vCPUs (AMD EPYC).", "r²SCAN+rVV10 single point with band energies (8 atoms, 5×5×5 k-mesh, bands at 49 k-points): 22 s on 4 vCPUs (AMD EPYC).", "Together these used 37 vCPU-minutes."]}}